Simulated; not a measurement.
{"material": "amorphous Ge₃₄Te₃₇Se₂₉", "nominal_atomic_percent": {"Ge": 34.0, "Se": 29.0, "Te": 37.0}, "how_its_cells_were_made": "A learned potential (a NEP) cooled 6 melts of about 100 atoms (starting temperature 1200 K) at 0.7 K/ps, under 0.3 GPa, and another, PET-MAD, annealed them. VASP, in r²SCAN+rVV10 without spin, then relaxed each glass's atoms and volume at 0 K. The melts were cooled under a load, which was chosen to bring six trial glasses near their measured densities. So fast a quench leaves more disorder than a real glass has, and the composition may really crystallise or unmix.", "cell": "Number 6 of 6. One cell's values scatter about the glass's.", "atoms_in_the_cell": {"Ge": 34, "Se": 29, "Te": 37}, "structure": {"method": "A learned potential's quench, last relaxed in r²SCAN+rVV10 by our DFT code.", "cubic_cell_side_angstrom": 14.719, "positions_angstrom": {"Ge": [[8.28, 3.64, 1.04], [8.4, 14.15, 9.26], [6.24, 10.68, 3.41], [0.44, 10.35, 10.81], [12.93, 11.16, 2.84], [5.61, 0.34, 6.74], [12.33, 7.98, 12.36], [7.32, 6.29, 7.23], [10.82, 5.75, 6.26], [5.23, 7.86, 10.32], [7.66, 13.73, 12.27], [2.71, 2.31, 7.74], [12.06, 5.29, 2.73], [2.23, 10.25, 2.37], [12.31, 13.72, 7.93], [9.71, 1.65, 13.78], [3.19, 12.8, 5.09], [3.56, 5.75, 12.82], [1.25, 13.31, 14.68], [8.51, 8.89, 11.96], [14.08, 7.59, 4.96], [12.21, 12.89, 5.63], [14.01, 10.54, 14.33], [6.83, 11.8, 0.02], [1.9, 8.59, 7.96], [1.92, 3.15, 0.1], [7.33, 6.57, 3.54], [8.63, 14.0, 5.71], [1.14, 0.5, 6.97], [10.71, 10.33, 14.19], [4.19, 5.6, 7.97], [13.72, 3.32, 5.19], [4.96, 4.37, 1.83], [9.85, 6.05, 9.98]], "Se": [[1.5, 5.32, 13.9], [1.9, 12.59, 3.14], [7.42, 1.57, 5.99], [4.48, 1.05, 8.7], [7.87, 3.18, 13.44], [2.89, 3.34, 2.27], [14.63, 9.78, 8.59], [6.94, 9.79, 10.52], [5.31, 7.5, 6.81], [0.01, 8.5, 12.37], [2.99, 14.55, 0.97], [8.63, 5.95, 1.6], [1.91, 12.97, 7.09], [11.6, 11.58, 8.71], [2.12, 6.49, 8.99], [3.67, 8.04, 12.29], [4.24, 0.19, 4.79], [8.08, 5.11, 5.28], [8.23, 9.64, 14.23], [5.67, 12.54, 12.72], [6.6, 2.74, 2.44], [11.47, 3.48, 4.47], [13.97, 11.5, 4.98], [1.81, 10.96, 14.54], [9.32, 12.66, 10.88], [2.68, 11.17, 10.93], [7.4, 0.94, 10.86], [10.89, 9.77, 11.56], [10.36, 2.5, 1.23]], "Te": [[4.11, 3.66, 11.32], [0.04, 5.27, 3.74], [8.42, 6.34, 12.12], [1.67, 3.21, 10.0], [14.22, 0.35, 9.03], [8.79, 14.07, 14.59], [12.35, 5.98, 10.74], [11.18, 7.47, 4.18], [3.33, 4.03, 5.93], [14.3, 9.06, 2.09], [5.0, 10.22, 1.18], [11.43, 7.74, 0.01], [11.71, 1.58, 12.08], [9.46, 3.75, 8.99], [9.41, 7.78, 7.98], [13.09, 3.61, 13.22], [14.63, 0.9, 4.69], [10.3, 0.64, 7.84], [13.73, 3.7, 7.78], [6.66, 4.42, 8.92], [6.72, 12.81, 7.63], [10.09, 11.77, 2.94], [10.31, 11.25, 6.44], [1.95, 8.58, 5.42], [4.76, 10.78, 5.55], [8.22, 9.0, 3.98], [5.6, 5.68, 14.4], [1.09, 14.26, 12.27], [3.92, 10.03, 9.02], [3.45, 1.35, 13.62], [13.54, 13.13, 1.01], [13.74, 12.32, 11.82], [4.75, 6.35, 3.49], [7.32, 13.05, 3.24], [11.07, 14.28, 3.7], [13.4, 6.44, 7.32], [14.26, 2.35, 0.71]]}}, "density": {"method": "The volume that VASP's r²SCAN+rVV10 gave after the learned potential's quench.", "known_error": "It was about 4% under the measured density in 32 chalcogenide glasses and films.", "g_per_cm3": 4.94}, "thermal_conductivity": {"method": "Calculated by the harmonic theory of Allen and Feldman, in r²SCAN+rVV10 without spin, by our plane-wave PAW DFT code. That relaxed the cell's atoms again at its volume, to 0.003 eV/Å, and found its force constants by perturbation theory, at 300 eV and Γ. They were interpolated to 4×4×4 wavevectors, with the long-ranged forces of the Born charges. A mode's diffusivity sums its couplings to the others by the heat flux, and we gave that sum's delta function a Gaussian's standard deviation of 0.34 meV, which is four spacings of the lower half of the modes. The modes have Bose–Einstein statistics, and the structure is frozen at every temperature. Anharmonicity, the long free paths of sound waves, any electrons' heat and a film's interfaces are left out.", "known_error": "It usually reads low, and it failed its check on changes. For about 35 chalcogenide glasses and films at room temperature, it gave a median of about 0.75 of the measured value, and 0.6 to 1.15 for eight in ten. Most bulk selenides read about 0.7, as did Ge₂Sb₂Te₅, the best-measured film, while one laboratory's films and two Te-rich glasses mostly read high. It followed the changes among bulk Ge–Ga–Se glasses, but among like tellurides it did worse than assuming none. Other temperatures are unchecked, and many such glasses soften or crystallise below 600 K.", "at_300_k_w_per_m_k": 0.142, "along_x_y_and_z_at_300_k_w_per_m_k": [0.164, 0.119, 0.144], "by_temperature_w_per_m_k": {"100 K": 0.132, "150 K": 0.138, "200 K": 0.14, "250 K": 0.142, "300 K": 0.142, "400 K": 0.143, "500 K": 0.144, "600 K": 0.144}}, "dielectric_response": {"method": "Perturbation theory in r²SCAN+rVV10 by our DFT code, on one shifted k-point, with the ions' part from the harmonic modes at Γ. One soft mode can dominate that part in a cell.", "known_error": "These weren't checked against measurements, and defect levels in a quenched cell's gap can inflate them. In 99 chalcogenide cells the electronic constant was a median 6% above that of a method in VASP, and the static one 9%. In this cell, the program warned that the k-points may be too few for this response.", "electronic_dielectric_constant": 11.7, "static_dielectric_constant": 22.3, "mean_born_charges_e": {"Ge": 2.32, "Se": -1.61, "Te": -0.87}}, "run_times": ["r²SCAN+rVV10 relaxation, perturbation theory with a field and Allen–Feldman sums in our DFT code (100 atoms): 954 s on 16 vCPUs (AMD EPYC)."]}